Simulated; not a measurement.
{"material": "amorphous Ni₆₀N₂₂Si₉W₉", "nominal_atomic_percent": {"N": 22.0, "Ni": 60.0, "Si": 9.0, "W": 9.0}, "how_its_cells_were_made": "The learned potential PET-MAD-S 1.6 cooled 6 melts of about 100 atoms (starting temperature 2800 to 3500 K) at 62 to 77 K/ps, with its pressure corrected to DFT's, to 45% of their starting temperature, and then to 300 K in a few ps. VASP, in r²SCAN at one k-point, without spin, then relaxed each glass's atoms and volume at 0 K. Springs keep nitrogen atoms from pairing while a cell is hot, so a real melt might lose that nitrogen as gas. So fast a quench leaves more disorder than a real glass has, and the composition may really crystallise or unmix. A quench can leave far fewer Si–N bonds than a sputtered film has.", "cell": "Number 3 of 6. One cell's values scatter about the glass's.", "atoms_in_the_cell": {"N": 22, "Ni": 60, "Si": 9, "W": 9}, "structure": {"method": "A learned potential's quench, relaxed in r²SCAN by VASP.", "cubic_cell_side_angstrom": 10.324, "positions_angstrom": {"N": [[1.96, 8.07, 9.52], [2.59, 2.91, 2.86], [2.08, 5.33, 8.22], [4.69, 5.79, 10.02], [3.93, 10.18, 2.07], [6.47, 7.85, 10.23], [1.99, 8.9, 6.57], [6.32, 9.15, 3.37], [6.67, 3.64, 8.87], [7.19, 1.2, 9.87], [10.13, 3.04, 0.78], [7.45, 3.95, 1.17], [4.83, 2.5, 1.01], [9.3, 3.55, 8.42], [1.95, 5.19, 0.69], [4.32, 0.8, 8.69], [9.1, 8.1, 2.1], [1.97, 0.59, 0.17], [9.31, 6.14, 8.85], [10.18, 4.79, 2.99], [7.51, 4.5, 6.19], [0.76, 0.06, 2.65]], "Ni": [[5.72, 9.66, 1.7], [1.16, 1.76, 3.47], [7.37, 7.75, 1.51], [9.25, 9.08, 0.6], [0.35, 4.77, 8.02], [1.27, 5.73, 3.82], [9.07, 0.66, 9.49], [10.05, 7.53, 4.64], [4.99, 10.01, 7.29], [7.82, 0.86, 1.4], [3.58, 4.36, 3.61], [5.48, 7.05, 8.78], [3.99, 6.42, 4.86], [0.14, 9.94, 4.3], [4.33, 8.31, 3.11], [5.98, 5.7, 6.48], [9.26, 6.39, 2.64], [4.58, 9.47, 9.63], [9.01, 9.17, 8.18], [9.44, 6.99, 7.14], [1.1, 2.62, 6.86], [2.43, 1.23, 8.73], [6.02, 4.81, 4.27], [8.23, 5.79, 5.07], [8.95, 2.14, 7.28], [0.22, 9.08, 6.51], [2.01, 0.42, 6.12], [5.08, 4.57, 8.67], [1.76, 7.12, 6.0], [4.08, 1.92, 7.04], [6.07, 9.19, 5.22], [7.05, 5.41, 2.17], [0.14, 7.43, 9.4], [2.46, 9.96, 3.38], [0.04, 3.65, 4.64], [6.6, 0.7, 3.63], [2.82, 6.44, 2.03], [5.33, 2.63, 4.65], [3.44, 8.81, 5.47], [3.1, 8.44, 7.96], [8.89, 1.36, 3.52], [2.12, 4.63, 5.77], [2.86, 2.45, 5.01], [0.62, 8.45, 2.36], [3.6, 5.98, 7.26], [4.89, 7.38, 0.83], [8.4, 0.07, 5.84], [4.29, 0.53, 4.94], [6.94, 8.49, 7.45], [0.85, 9.68, 9.52], [7.86, 3.09, 4.98], [7.95, 7.3, 9.34], [6.32, 2.9, 2.34], [6.31, 3.12, 6.99], [8.26, 9.11, 3.47], [6.98, 9.56, 9.93], [6.56, 7.27, 3.86], [2.88, 3.72, 7.98], [7.16, 0.67, 7.95], [4.84, 4.54, 1.06]], "Si": [[2.21, 7.73, 3.84], [4.94, 6.07, 2.79], [0.26, 0.68, 7.78], [4.32, 4.13, 6.0], [10.14, 1.54, 5.41], [0.08, 5.54, 5.81], [8.15, 8.1, 5.63], [6.35, 1.1, 5.92], [4.99, 7.72, 6.63]], "W": [[8.35, 2.92, 10.04], [7.93, 4.97, 8.06], [4.12, 1.72, 2.69], [1.26, 3.95, 1.88], [8.87, 3.42, 2.4], [0.33, 1.08, 1.05], [2.73, 9.13, 0.84], [5.39, 2.16, 9.55], [2.83, 6.29, 9.7]]}}, "density": {"method": "The volume that VASP's r²SCAN gave after the learned potential's quench.", "known_error": "Against 31 measured amorphous metals it was 3% high on average, and its root-mean-square error in a change was 9%.", "g_per_cm3": 8.66}, "resistivity": {"method": "Calculated by the Kubo–Greenwood formula, in r²SCAN without spin, by our plane-wave PAW DFT code, at 500 eV on a shifted 3×3×3 mesh. The formula's delta function is broadened to a half-width of 0.1 eV at 1/e of its height. The conductivity is averaged over the axes. The structure is VASP's relaxed one, with no thermal motion, so the temperature enters only by the Fermi function. Spin–orbit coupling, localisation beyond the cell, and a real sample's impurities, voids and surfaces are left out.", "known_error": "It narrowly missed our bar on 93 measured amorphous metals with under 40% of Mn, Fe and Co. It was about 10% low on average, and the root-mean-square error of the logarithm was 26% (32% among films), against 53% for one constant. By a split made afterwards, the 71 that are based on transition metals give 21% against 28%, with 83% of clearly different pairs in the right order, where our bar is 85%. All ten that measure over 300 µΩ cm came out at 0.4 to 0.7 of that. Only one of the 93 held nitrogen, and none was a boride or phosphide of an early transition metal.", "at_300_k_microohm_cm": 207.0, "at_other_broadenings_microohm_cm": {"0.05 eV": 208.0, "0.2 eV": 195.0, "0.4 eV": 187.0}, "notes_on_the_results": {"cautions": ["The ten checked alloys that were calculated at over 200 µΩ cm came out at 0.5 to 1.4 of their measured values, and mostly too low."]}}, "density_of_states": {"method": "Our sums over the same levels, in r²SCAN without spin, by our plane-wave PAW DFT code, each broadened by exp(−x²/s²) with s = 0.15 eV, and counting both spins.", "known_error": "It wasn't checked against measurements. A measured Sommerfeld coefficient is larger than the bare one, by the electrons' coupling to vibrations and spins.", "at_the_fermi_level_per_ev_and_atom": 0.59}, "run_times": ["r²SCAN ground state and Kubo–Greenwood sums in our DFT code (100 atoms): 157 s on 16 vCPUs (AMD EPYC)."]}